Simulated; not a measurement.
{"formula": "Cu2CdSiSe4", "space_group": "Pmn2_1", "property": "point defect", "of": {"defect": "Cd on Cu's site"}, "method": {"name": "r²SCAN supercell at one k-point, searched from several starting structures in PBEsol, corrected for its size, and set against HSE06's band edges", "program": "VASP 6.6.1, with our DFT code for the band edges and the permittivity, and pydefect 0.10.1 for the correction", "known_error": "This sort of defect wasn't checked systematically, but donors' levels deeper than 0.1 eV were 0.4 eV from measured ones on average, and anion vacancies' 0.6 eV; formation energies were 0.5 eV off for Schottky and Frenkel pairs, nearly all in halides, and a like calculation of neutral oxygen vacancies was 0.8 eV off."}, "notes": ["Charges from +1 to −1 were calculated, in a supercell of 48 atoms whose images lie 9.5 Å apart. There, at one mean-value k-point, away from Γ, VASP relaxed nine defect structures with PBEsol, and then, with r²SCAN, the best at each charge that the defect held. A relaxation stops, often at its first step in the second functional, once it is predicted to gain under 4 meV more in the first or 8 meV in the second, and that gain is counted. One that runs out of steps may have up to 50 meV left. The size correction (after Kumagai and Oba) uses a static permittivity of 10.0 to 11.0 by axis.", "The remaining notes are on the crystal's structure and ground state.", "r²SCAN puts Cu's and Ag's filled d levels too high, so such a compound's gap is typically 0.6 to 1.1 eV too narrow, and can close."], "structure": {"cell": {"a": 8.016, "b": 6.809, "c": 6.569}, "sites": [["Cu", "4b", 0.2521, 0.1755, 0], ["Cd", "2a", 0, 0.6514, 0.0052], ["Si", "2a", 0, 0.3218, 0.5073], ["Se", "2a", 0, 0.2924, 0.1576], ["Se", "2a", 0, 0.6474, 0.6003], ["Se", "4b", 0.2277, 0.1572, 0.635]], "relaxed_in": "r²SCAN", "starting_structure": "a calculated one from the Materials Project"}, "values": {"host_band_gap_eV": 1.57, "stable_charges": [1, 0], "further_charges_may_be_stable": true, "transition_levels": [{"charges": "+1/0", "above_valence_band_eV": 1.55, "below_conduction_band_eV": 0.02, "kind": "shallow donor"}], "formation_energy_with_fermi_level_at_valence_band_top_eV": {"+1": -0.11, "0": 1.44, "-1": 3.75}, "formation_energy_with_fermi_level_in_mid_gap_eV": 0.67, "growth_for_these_energies": {"favours_the_defect": "most", "chemical_potentials_from_elements_at_0_K_eV": {"Cd": -0.91, "Cu": -0.03}, "in_equilibrium_with": ["solid Cu₄Si from our own calculations", "solid SiSe₂ from the Materials Project", "solid Cd₄SiSe₆ from the Materials Project"]}, "opposite_growth": {"chemical_potentials_from_elements_at_0_K_eV": {"Cd": -0.91, "Cu": 0.0}, "in_equilibrium_with": ["solid Cu₃SiSe₄ from OQMD"], "adds_to_formation_energy_eV": 0.04}}, "ground_state": {"method": "r²SCAN", "program": "our DFT code", "energy_above_hull_meV_per_atom": 0, "magnetic_order": "none"}, "notes_on_the_results": {"notes": ["Aligned by the mean electrostatic potential, HSE06's valence-band top lies 0.62 eV below r²SCAN's, and its conduction-band bottom 0.15 eV above r²SCAN's, whose gap is 0.80 eV with the supercell's settings. Unless it is said below, a deep level stays put while those edges move, so its depth changes by that edge's shift.", "The level (+1/0) is shallow: no deeper state of its electron was found by a search that began in PBEsol, and a hydrogen-like model with a calculated band mass of 0.14 free-electron masses binds it by roughly 0.017 eV. No negative state was found to be stable in the gap (though the crossing (+1/−1) lies only 0.36 eV inside the conduction band).", "At a charge of +1, it has 4 Se at 2.63 Å, where Cu had 4 Se at 2.41 to 2.44 Å.", "At a charge of −1 it or the atoms near it can rearrange, but the best such structure that was found misses being stable by 0.74 eV where it comes nearest: it has 1 Cd at 2.62 Å and 3 Se at 2.65 to 2.71 Å, where Cu had 4 Se at 2.41 to 2.44 Å, and lies 1.4 Å off the site, and one Se atom has moved 0.9 Å off its site.", "At a charge of −1 each of the search's usual starting structures that settled in PBEsol left the extra electrons in its conduction band, which lies too low, or just below it, in an orbital that reaches far from the defect. In the perfect supercell, the best of nine other k-points puts the lowest empty level 0.45 eV higher than the usual one does. So four distorted starting structures were relaxed again at that k-point, whose total energies can't be set against the usual one's. The lowest structure that kept those electrons localised was relaxed in r²SCAN at the usual k-point, and kept them there too. Their orbital's largest share, 17%, is on one Cd. In that structure the added Cd and one Cd have closed up from 3.84 to 2.62 Å apart, and have 15% and 17% of the orbital.", "With the Fermi level less than 0.11 eV above the valence-band top its energy is below zero, so it would form until it had pushed the Fermi level back.", "A DX centre isn't ruled out, since the search tried only a few distorted starting structures at a charge of −1. Only the nearest neighbours are listed, so longer bonds may be left out."]}, "run_times": {"this_property": ["Our DFT code, r²SCAN single point (16 atoms, 36 k-points): 22 s on 4 vCPUs (AMD EPYC).", "Our DFT code, HSE06 single point with band energies (16 atoms, 54 k-points, bands at 1 k-point): 3.5 min on 16 vCPUs (AMD EPYC).", "Our DFT code, r²SCAN single point with band energies (16 atoms, 54 k-points, bands at 4 k-points): 33 s on 4 vCPUs (AMD EPYC).", "Our DFT code, r²SCAN DFPT Γ-point phonons, permittivity and Born charges with their ground state (16 atoms, 120 k-points, further k-points of its own for the field's response): 5.0 min on 16 vCPUs (AMD EPYC).", "pydefect, finite-size charge corrections, 9 runs: 1 to 3 s each on 4 vCPUs, summing to 18 s.", "Its runs, timed or not, include those on the perfect crystal, and any on an element, but not those behind its hull of competing phases."]}}